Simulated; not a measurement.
{"formula": "Sr3Co2RhO9", "space_group": "C2", "property": "magnetic ground state among collinear orders", "method": {"name": "r²SCAN+U (U = 2.3 eV on Co)", "program": "dft", "known_error": "On oxides and halides with a U in our tests, it told rightly whether a magnet has a net moment or is an antiferromagnet in 158 of 184, missed measured ordered moments by 0.3 μB on average, and gave an order to 10 of 11 that really have none. Its competing phases and elements may have used any of our builds. Put on one zero, their energies agreed within 0.13 meV per atom in nine of ten, but about one magnetic run in fifty ended in another state."}, "notes": ["The moments are spins alone, and a site's is that within a sphere whose radius is about 0.4 of its atom's shortest bond. That holds only a third to three quarters of a 4d or 5d ion's spin.", "A label such as O5 counts that element's sites, in the structure's order.", "With a U, an order of the d orbitals can distort a crystal far more than it really does."], "caution": "Some of these results are doubtful; see the notes after them.", "structure": {"cell": {"a": 9.639, "b": 5.5, "c": 6.763, "beta": 90.83}, "sites": [["Sr", "2a", 0, 0, 0], ["Sr", "4c", 0.1657, 0.5013, 0.3299], ["Co", "4c", 0.1666, 0.5015, 0.8488], ["Rh", "2b", 0, 0.0045, 0.5], ["O", "2a", 0, 0.4865, 0], ["O", "4c", 0.0842, 0.7616, 0.6641], ["O", "4c", 0.088, 0.2583, 0.6585], ["O", "4c", 0.1587, 0.0027, 0.3333], ["O", "4c", 0.247, 0.2317, 0.0016]], "relaxed_in": "r²SCAN+U (U = 2.3 eV on Co)", "starting_structure": "a calculated one from the Alexandria database"}, "values": {"magnetic_order": "antiferromagnetic", "kind_of_order_is_decided_in_this_method": false, "net_moment_μB_per_formula_unit": 0.0, "site_moments_μB": {"Co": [2.8, -2.8], "Rh": [1.27, -1.27], "O5": [0.16, -0.16], "O3": [0.25, -0.25], "O2": [0.24, -0.24], "O4": [0.26, -0.26]}, "list_of_orders_from_another_structure_or_filling": [{"order": "the ground state's order (spins opposed in all of the Co–Co pairs at 3.77 Å, all at 3.83 Å and none of the Co–Rh pairs at 3.94 Å)", "energy_meV_per_magnetic_atom": -173}, {"order": "spins opposed in all of the Co–Co pairs at 3.77 Å, all at 3.83 Å and half of the Co–Rh pairs at 3.94 Å", "energy_meV_per_magnetic_atom": -151}, {"order": "spins opposed in all of the Co–Co pairs at 3.77 Å, none at 3.83 Å and none of the Co–Rh pairs at 3.94 Å", "energy_meV_per_magnetic_atom": -118}, {"order": "spins opposed in all of the Co–Co pairs at 3.77 Å, all at 3.83 Å and all of the Co–Rh pairs at 3.94 Å", "energy_meV_per_magnetic_atom": -94}, {"order": "parallel spins (2.1 μB on Co)", "energy_meV_per_magnetic_atom": 0}, {"order": "Co opposed to Rh (spins opposed in none of the Co–Co pairs at 3.77 Å, none at 3.83 Å and all of the Co–Rh pairs at 3.94 Å) (1.9 μB on Co)", "energy_meV_per_magnetic_atom": 54}]}, "ground_state": {"method": "r²SCAN+U", "program": "dft", "energy_above_hull_meV_per_atom": 20}, "notes_on_the_results": {"notes": ["By their coarse meshes of k-points, the list's energies can be several meV off.", "The runs in the list of orders had another structure, spin state or filling of the orbitals than the ground state, so their energies don't measure the coupling of its spins.", "The crystal's relaxation began in space group P-3m1 with 15 atoms in the primitive cell, and didn't keep that symmetry.", "Spins are opposed in all of the Co–Co pairs at 3.77 Å and in all at 3.83 Å. The spins form (001) layers 2.0 to 2.4 Å apart, three up and three down. The pairs that O bridges at over 140° are Co–O–Co at 3.77 Å (175°) and 3.83 Å (175°), all opposed; and Co–O–Rh at 3.94 to 4.01 Å (173 to 180°), all parallel.", "This is the lowest state found from 19 collinear starts. The list's distances and energies, per Co or Rh atom, are from rougher runs with fewer k-points, on one structure close to the final one. With the two compared states relaxed and with the full k-points, this state lies 74 meV per Co or Rh atom below parallel spins. The list leaves out further states, from +99 up.", "Parallel spins gain 33 meV per Co or Rh atom when they are relaxed from the opposed order's symmetrised structure and larger moments. That shifts atoms by up to 0.20 Å, and the gain includes any tilts or other moves that come with it. The comparison of the orders is with that state.", "The electrons with a U may settle in several states, and this is the lowest that a search found in this cell. The orbitals with a U have less symmetry than the starting structure, and the atoms were free to follow. A run that starts from free atoms' orbitals, with high parallel spins, ends instead in a metal. That lies 6 meV per atom above the lowest state that a search of the orbitals finds, with both on a starting guess that a learned potential had relaxed and DFT hadn't.", "The crystal has moments on Rh, which has no U, and in our tests on such compounds so narrow a gap in r²SCAN+U was typically a seventh of HSE06's.", "The ground state leaves out spin–orbit coupling, which is strong on Rh, and can change or remove the moments, and with them the order and any gap."]}}